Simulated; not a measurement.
{"formula": "YbAgO2", "space_group": "R-3m", "property": "band gap", "method": {"name": "HSE06, without phonons or spin–orbit coupling", "program": "dft", "known_error": "We have no test on such magnets, and in our tests on 44 magnetic insulators of 3d metals HSE06 missed the measured gap by 0.7 eV on average."}, "notes": ["Whether the gap is direct is judged in the zone of the magnetic cell, which is twice as large as the crystal's primitive cell and folds its bands.", "Spin–orbit coupling, which is left out, splits a partly filled f shell, and may change this gap markedly.", "The remaining notes are on the crystal's structure and ground state.", "r²SCAN binds trivalent Yb too weakly, by about 0.6 eV for each Yb atom beyond its usual error, and divalent YbCl₂ by 0.4, in our tests against measurement. It also puts Yb's filled 4f levels too high, which narrows the gap of a compound of divalent Yb or closes it.", "r²SCAN can choose the wrong magnetic order, or give one to a crystal that really has none."], "caution": "The crystal's structure or ground state is in some doubt; see the notes after the results.", "structure": {"cell": {"a": 3.435, "c": 18.54}, "sites": [["Ag", "3a", 0, 0, 0], ["Yb", "3b", 0, 0, 0.5], ["O", "6c", 0, 0, 0.1111]], "relaxed_in": "r²SCAN", "starting_structure": "a calculated one from the Materials Project"}, "values": {"band_gap_eV": 3.63, "gap_type": "indirect", "least_direct_gap_eV": 3.99, "band_gap_with_spin_orbit_eV": null}, "ground_state": {"method": "r²SCAN", "program": "dft", "energy_above_hull_meV_per_atom": 0, "band_gap_eV": 0.63, "band_gap_with_spin_orbit_eV": 0.44, "magnetic_order": "antiferromagnetic", "kind_of_order_is_decided_in_this_method": false}, "notes_on_the_results": {"notes": ["HSE06 with spin–orbit coupling isn't set up here for magnets. The change that the coupling makes in r²SCAN would leave a gap of 3.43 eV, but what it does to this partly filled shell there needn't hold in HSE06.", "The remaining notes are on the crystal's structure and ground state.", "The magnetic order is undecided, since the lowest states are too close to rank with confidence.", "The gap depends on the order: in r²SCAN and on the same k-points, another state, with a net moment of 1.0 μB per formula unit, has a gap that is 0.16 eV narrower."]}, "run_times": {"this_property": ["HSE06 single point with band energies (8 atoms, 64 k-points, bands at 7 k-points, spin-polarised): 2.0 min on 16 vCPUs (AMD EPYC)."]}}